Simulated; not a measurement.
{"formula": "MgIrZn2", "space_group": "Fm-3m", "property": "relaxed structure and formation energy", "method": {"name": "r²SCAN", "program": "our DFT code", "known_error": "On alloys and other crystals with few anions or none in our tests, it missed measured formation enthalpies by 0.05 eV per atom and volumes by 1.5% on average. Its competing phases and elements may have used any of our builds. Put on one zero, their energies agreed within 0.13 meV per atom in nine of ten, but about one magnetic run in fifty ended in another state."}, "notes": ["A learned potential took the relaxation's first steps, and DFT finished it. No distortion of lower symmetry was looked for, except any that an order of spins or orbitals brings, so the crystal may be unstable against one.", "The values with spin–orbit coupling rest on a further run, with no atom moved. All the others leave it out. In our tests on six compounds, our DFT code and VASP differed by 0.01 eV per atom on average in the coupling's effect on the formation energy.", "The hull is built from a list of measured and predicted phases of these elements, in the same method. Most of those were relaxed by a learned potential and then loosely by DFT, which in a few left the potential's cell as it was.", "In our tests the cohesive energies of 22 transition metals missed by 0.4 eV per atom on average, and a compound carries its elements' errors in proportion.", "The states at the Fermi level are averaged over about 0.1 eV.", "The formation energy is relative to hcp Mg, fcc Ir and hcp Zn.", "The relaxed crystal is itself among the listed phases, one from the Materials Project."], "structure": {"cell": {"a": 6.132}, "sites": [["Mg", "4a", 0, 0, 0], ["Ir", "4b", 0.5, 0.5, 0.5], ["Zn", "8c", 0.25, 0.25, 0.25]], "relaxed_in": "r²SCAN", "before_relaxation": {"source": "a calculated one from the Open Quantum Materials Database", "space_group": "Fm-3m", "cell": {"a": 6.185}, "sites": [["Mg", "4a", 0, 0, 0], ["Ir", "4b", 0.5, 0.5, 0.5], ["Zn", "8c", 0.25, 0.25, 0.25]]}}, "values": {"formation_energy_eV_per_atom": -0.305, "energy_above_hull_meV_per_atom": 60, "cohesive_energy_eV_per_atom": 3.25, "band_gap_eV": 0.0, "states_at_fermi_level_per_eV_per_atom": 0.36, "unenhanced_sommerfeld_coefficient_mJ_per_K2_per_mol_of_atoms": 0.84, "density_g_per_cm3": 10.0, "volume_Å3_per_atom": 14.41, "magnetic_order": "none", "formation_energy_with_spin_orbit_eV_per_atom": -0.294, "band_gap_with_spin_orbit_eV": 0.0, "states_at_fermi_level_with_spin_orbit_per_eV_per_atom": 0.37, "dimensions_of_bonding": 3, "is_polar": false, "nearest_neighbours_Å": {"Ir–Zn": 2.66, "Mg–Zn": 2.66}, "neighbours": {"Mg": "8 Zn at 2.66 Å and 6 Ir at 3.07 Å", "Ir": "8 Zn at 2.66 Å and 6 Mg at 3.07 Å", "Zn": "4 Ir at 2.66 Å, 4 Mg at 2.66 Å and 6 Zn at 3.07 Å"}, "lowest_mixture_of_other_formulas": [{"formula": "Mg2IrZn3", "space_group": "R-3m", "share_of_atoms": 0.462, "formation_energy_eV_per_atom": -0.386, "structure_is_from": "Alexandria"}, {"formula": "MgIrZn", "space_group": "Imma", "share_of_atoms": 0.288, "formation_energy_eV_per_atom": -0.384, "structure_is_by_analogy": true}, {"formula": "Ir4Zn9", "space_group": "I4/mmm", "share_of_atoms": 0.25, "formation_energy_eV_per_atom": -0.305, "structure_is_from": "our own calculations"}], "energy_above_that_mixture_meV_per_atom": 60}, "notes_on_the_results": {"notes": ["Another structure of this formula, one from Alexandria in space group I4/mmm, lies 29 meV per atom below the crystal. That structure has a formation energy of −0.334 eV per atom and 14.3 Å³ per atom, and is listed with 4 atoms in its primitive cell. On its own mesh of k-points, that structure's gap is zero in r²SCAN.", "No lower state came from starting with parallel or opposed spins."]}, "run_times": {"relaxation_and_ground_state": ["The learned potential PET-MAD, first guess at the structure, which DFT may not use (4 atoms): 17 s on 4 vCPUs (AMD EPYC).", "Our DFT code, r²SCAN single point, 7 runs: from 5 s (4 atoms, 8×8×8 k-mesh, light settings) to 13 s (8 atoms, 256 k-points, spin-polarised, light settings) on 4 vCPUs (Intel Xeon), summing to 56 s.", "Our DFT code, r²SCAN relaxation, 2 runs (4 atoms, 4 steps): 9 s (9×9×9 k-mesh) and 15 s (15×15×15 k-mesh) on 4 vCPUs (Intel Xeon).", "Our DFT code, r²SCAN single point with band energies (4 atoms, 9×9×9 k-mesh, bands at 132 k-points): 7 s on 4 vCPUs (Intel Xeon).", "Our DFT code, r²SCAN single point with density of states (4 atoms, 13×13×13 k-mesh): 10 s on 4 vCPUs (Intel Xeon).", "Our DFT code, r²SCAN+SOC single point with density of states (4 atoms, 13×13×13 k-mesh): 23 s on 16 vCPUs (Intel Xeon).", "Together these used 14 vCPU-minutes."]}}